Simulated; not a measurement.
{"formula": "Ag2Cu2O3", "space_group": "I4_1/amd", "property": "band gap", "method": {"name": "HSE06, without phonons or spin–orbit coupling", "program": "dft", "known_error": "In our tests on nine magnetic oxides of copper, HSE06's gap was always wider than the measured one, by 1.4 eV on average."}, "notes": ["Whether the gap is direct is judged in the zone of the magnetic cell, which is twice as large as the crystal's primitive cell and folds its bands.", "The remaining notes are on the crystal's structure and ground state.", "r²SCAN binds monovalent Cu in oxides too weakly against divalent Cu and the metal, by about 0.1 eV for each Cu atom in our test against measurement. So it makes Cu₂O unstable against CuO and Cu, though the real one is stable.", "r²SCAN can choose the wrong magnetic order, or give one to a crystal that really has none."], "caution": "The crystal's structure or ground state is in some doubt; see the notes after the results.", "structure": {"origin_choice": 2, "cell": {"a": 5.871, "c": 10.719}, "sites": [["Ag", "8c", 0, 0, 0], ["Cu", "8d", 0, 0, 0.5], ["O", "4b", 0, 0.25, 0.375], ["O", "8e", 0, 0.25, 0.1372]], "relaxed_in": "r²SCAN", "starting_structure": "a measured one from the Crystallography Open Database"}, "values": {"band_gap_eV": 2.27, "gap_type": "indirect, but nearly direct", "least_direct_gap_eV": 2.3, "sizes_of_the_largest_moments_within_atomic_spheres_μB": {"Cu": 0.7, "O": 0.12}}, "measured": ["Measured on Ag2Cu2O3 (I41/amd): optical gap 2.2 eV (direct, RF sputtered film).", "Measured on Ag2Cu2O3 (I41/amd): optical gap 2.2 eV (direct, RF magnetron sputtered film)."], "ground_state": {"method": "r²SCAN", "program": "dft", "energy_above_hull_meV_per_atom": 8, "band_gap_eV": 0.78, "magnetic_order": "antiferromagnetic"}, "notes_on_the_results": {"notes": ["The remaining notes are on the crystal's structure and ground state.", "In its magnetic order, a distortion strains the crystal by up to 0.9% and shifts atoms by up to 0.02 Å, which is averaged out in the structure that is given."]}, "run_times": {"this_property": ["HSE06 single point with band energies (28 atoms, 3×3×3 k-mesh, bands at 1 k-point, spin-polarised): 2.8 min on 32 vCPUs (AMD EPYC)."]}}